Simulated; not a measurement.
{"formula": "Sr2MgPd2", "space_group": "Fdd2", "property": "plasma frequency and Fermi velocity", "method": {"name": "r²SCAN", "program": "The DFT code and BoltzTraP2 26.3.1", "known_error": "In our tests on 28 metals, its plasma frequencies missed the measured ones by 13% in the median and were mostly too high, most of all in the magnets Fe and FeSn, at 1.7 and 2.6 times the measured."}, "notes": ["BoltzTraP2 interpolated the bands from 433 irreducible k-points. The sums over the Fermi surface are at 300 K, without spin–orbit coupling. The plasma frequency is Drude's, unscreened. All electrons are taken to have one mean free path λ, which isn't calculated. Correlations that make electrons heavier are left out."], "caution": "The crystal's structure or ground state is in some doubt; see the notes after the results.", "structure": {"cell": {"a": 10.529, "b": 16.262, "c": 6.043}, "sites": [["Sr", "16b", 0.0799, 0.1994, 0], ["Mg", "8a", 0, 0, 0.2696], ["Pd", "16b", 0.0826, 0.1274, 0.5067]], "relaxed_in": "r²SCAN", "starting_structure": "a calculated one, made by putting other elements into a structure from the Materials Project or the Crystallography Open Database and relaxing it with the learned potential PET-OMat"}, "values": {"plasma_frequency_eV": 3.32, "rms_fermi_velocity_1e5_m_per_s": 5.32, "resistivity_times_mean_free_path_1e-16_ohm_m2": 24.9, "lowest_plasma_frequency_eV": 3.05, "highest_plasma_frequency_eV": 3.64, "resistivity_times_mean_free_path_along_best_axis_1e-16_ohm_m2": 21.5, "resistivity_times_mean_free_path_along_worst_axis_1e-16_ohm_m2": 29.2}, "ground_state": {"method": "r²SCAN", "program": "dft", "energy_above_hull_meV_per_atom": 9, "magnetic_order": "none"}, "notes_on_the_results": {"notes": ["The plasma frequency is 3.64 eV along a, 3.25 along b and 3.05 along c, with a root mean square of 3.32. On their own k-mesh, these sums have 0.39 states per eV and atom at the Fermi level.", "The resistivity times λ is 21.5 × 10⁻¹⁶ Ω m² along a, 25.1 along b and 29.2 along c, with a harmonic mean of 24.9.", "The remaining notes are on the crystal's structure and ground state.", "Another structure of this formula, one built by analogy with a form of Ca₂MgPd₂, in space group Immm, lies 5 meV per atom below the crystal."]}, "run_times": {"this_property": ["r²SCAN single point with band energies, 5 runs (10 atoms, 192 k-points): from 16 s (bands at 70 k-points) to 45 s (bands at 320 k-points) on 16 vCPUs (AMD EPYC), summing to 2.4 min.", "BoltzTraP2, band interpolation and Boltzmann transport, 3 runs (10 atoms, 5 bands): from 3 s (70 irreducible k-points) to 4 s (433 irreducible k-points) on 4 vCPUs (Intel Xeon), summing to 11 s.", "Together these used 40 vCPU-minutes."]}}